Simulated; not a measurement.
{"formula": "Ca2I3Br", "space_group": "P-3m1", "property": "one free layer's structure and bands, and the energy to peel it off the crystal", "method": {"name": "r²SCAN+rVV10, with HSE06 for the gap that is marked so", "program": "dft", "known_error": "In our tests its exfoliation energies lay within the wide scatter of measurements for three crystals and 35% under the one measurement for a fourth, the gaps of 11 monolayers were on average a fifth narrower than tunnelling spectra give on a substrate (which itself narrows them), and the ionisation energies of three dichalcogenides were within 0.15 eV of the usual values on a substrate, so that with the narrow gaps their affinities came out 0.4 to 0.6 eV too large, while wide-gap BN's ionisation energy was 1.5 eV too small. Those tests were all without HSE06."}, "notes": ["The layer's other figures leave out spin–orbit coupling.", "The shortest contact between the crystal's layers is I–I.", "The layer was relaxed with about 14 Å of vacuum between its images, keeping its symmetry, and wasn't tested for distortions or unstable vibrations. Its cell is converged to about 0.3% by its stress, with any steps made between relaxations in fixed cells.", "The space group and the ground state are the bulk crystal's, as are the sizes of the errors in the later notes, though their warnings about the method hold for the layer too.", "The remaining notes are on the crystal's structure and ground state.", "The gap of a halide in r²SCAN+rVV10 is typically 25 to 35% too narrow, by our tests.", "With spin–orbit coupling a gap in r²SCAN+rVV10 is usually too narrow, so it needn't be nearer the real one than the gap without."], "caution": "Some of these results are doubtful; see the notes after them.", "values": {"exfoliation_energy_meV_per_Å2": 9.6, "exfoliation_energy_meV_per_atom": 54, "layer_band_gap_eV": 4.43, "layer_gap_is_direct": true, "layer_valence_top_at": "Γ", "layer_conduction_bottom_at": "Γ", "layer_band_gap_hse06_eV": 5.12, "layer_band_gap_with_spin_orbit_eV": 4.12, "layer_ionisation_energy_eV": 7.1, "layer_electron_affinity_eV": 2.67, "layer_magnetic_order": "none", "layer_thickness_between_outermost_nuclei_Å": 3.64, "layer_strain_when_freed_percent": 0.0, "layer_spacing_in_the_crystal_Å": 6.91, "shortest_contact_between_layers_Å": 4.16}, "structure": {"free_layer": {"layer_group_in_its_standard_setting": "p-3m1", "cell": {"a": 8.8, "b": 8.8, "gamma": 120.0}, "columns": ["element", "x", "y", "height_Å"], "atoms": [["Ca", 0.0, 0.0, 0.0], ["Ca", 0.0, 0.5, 0.0], ["Ca", 0.5, 0.0, 0.0], ["Ca", 0.5, 0.5, 0.0], ["I", 0.1658, 0.3317, -1.82], ["I", 0.1658, 0.8341, -1.82], ["I", 0.6683, 0.8341, -1.82], ["I", 0.3317, 0.1658, 1.82], ["I", 0.8341, 0.1658, 1.82], ["I", 0.8341, 0.6683, 1.82], ["Br", 0.6667, 0.3333, -1.435], ["Br", 0.3333, 0.6667, 1.435]], "relaxed_in": "r²SCAN+rVV10"}, "bulk_crystal": {"cell": {"a": 8.8, "c": 6.911}, "sites": [["Ca", "1a", 0, 0, 0], ["Ca", "3e", 0.5, 0, 0], ["I", "6i", 0.1666, 0.8334, 0.2616], ["Br", "2d", "1/3", "2/3", 0.7886]], "relaxed_in": "r²SCAN+rVV10", "starting_structure": "a calculated one from the Alexandria database"}}, "ground_state": {"method": "r²SCAN+rVV10", "program": "dft", "energy_above_hull_meV_per_atom": 7, "magnetic_order": "none"}, "notes_on_the_results": {"notes": ["Where the edges lie is less sure than the gap, since other valleys may come close.", "In HSE06, by the DFT code, at the same positions and without spin–orbit coupling, the layer's gap is 5.12 eV, direct or nearly so. The crystal's gap in HSE06 is 4.81 eV.", "In the DFT code's r²SCAN+rVV10, the layer's gap is 4.12 eV with spin–orbit coupling and 4.43 eV without."]}, "run_times": {"this_property": ["r²SCAN+rVV10 single point, 8 runs (12 atoms): from 20 s to 32 s (both of those: 36 k-points) on 4 vCPUs (Intel Xeon), summing to 3.3 min.", "r²SCAN+rVV10 single point (12 atoms, 36 k-points): 10 s on 16 vCPUs (Intel Xeon).", "r²SCAN+rVV10 relaxation in a fixed cell (12 atoms, 9 k-points, cell with vacuum, 4 steps): 37 s on 4 vCPUs (Intel Xeon).", "r²SCAN+rVV10 single point with band energies, 4 runs (12 atoms, 9 k-points, cell with vacuum): from 22 s (bands at 17 k-points) to 34 s (bands at 43 k-points) on 16 vCPUs (Intel Xeon), summing to 1.9 min.", "HSE06 single point with band energies (12 atoms, 9 k-points, bands at 1 k-point, cell with vacuum): 24 s on 32 vCPUs (Intel Xeon).", "HSE06 single point (12 atoms, 18 k-points): 20 s on 16 vCPUs (Intel Xeon).", "r²SCAN+rVV10+SOC single point with band energies, 2 runs (12 atoms, 9 k-points, cell with vacuum): 33 s (with a search for the band edges over many further k-points) and 36 s (bands at 7 k-points) on 16 vCPUs (Intel Xeon).", "Together these used 85 vCPU-minutes."]}}